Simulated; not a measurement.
{"formula": "Sr2P7I", "space_group": "P2_13", "property": "dielectric response", "method": {"name": "r²SCAN perturbation theory for the field, and r²SCAN+rVV10 finite displacements for the vibrations, at 0 K", "program": "dft", "known_error": "In our tests against measurements, in r²SCAN, electronic permittivities of main-group and closed-shell compounds were typically 4% too high (65 crystals), and static ones under 20 were 4% off (85, mostly measured at room temperature)."}, "notes": ["The indices and the reflectance, at normal incidence, hold well below the gap and above the vibrations, and the polarisability is by Clausius and Mossotti's relation.", "Tensors have x along a and y in the plane of a and b, and a Born tensor is that of the atom at its site's listed position, with a row for each direction of the field. An element's sites are numbered in the structure's order.", "The listed frequencies are harmonic, at Γ and transverse, with each degenerate set given once. Stability away from Γ wasn't calculated.", "The static permittivity is for a cell that keeps its shape, so it leaves out any part from a piezoelectric strain.", "The values leave out spin–orbit coupling.", "The remaining notes are on the crystal's structure and ground state.", "The gap in r²SCAN+rVV10 is typically 20 to 30% too narrow, by our tests."], "caution": "The crystal's structure or ground state is in some doubt; see the notes after the results.", "structure": {"cell": {"a": 9.95}, "sites": [["Sr", "4a", 0.0982, 0.0982, 0.0982], ["Sr", "4a", 0.8454, 0.8454, 0.8454], ["P", "4a", 0.2796, 0.2796, 0.2796], ["P", "12b", 0.0294, 0.6433, 0.0424], ["P", "12b", 0.0363, 0.6431, 0.6894], ["I", "4a", 0.6508, 0.6508, 0.6508]], "relaxed_in": "r²SCAN+rVV10", "starting_structure": "a calculated one from the Materials Project"}, "values": {"static_permittivity": 12.0, "electronic_permittivity": 6.51, "ionic_permittivity": 5.45, "refractive_index": 2.55, "principal_refractive_indices": [2.551, 2.551, 2.551], "birefringence": 0.0, "reflectance_below_the_gap": 0.191, "electronic_polarisability_Å3_per_formula_unit": 38.1, "static_permittivity_tensor": [[12.0, 0, 0], [0, 12.0, 0], [0, 0, 12.0]], "electronic_permittivity_tensor": [[6.51, 0, 0], [0, 6.51, 0], [0, 0, 6.51]], "born_charges_e": [{"site": "Sr1", "mean": 3.23, "tensor": [[3.23, 0.09, 0.22], [0.22, 3.23, 0.09], [0.09, 0.22, 3.23]]}, {"site": "Sr2", "mean": 2.27, "tensor": [[2.27, -0.61, -0.46], [-0.46, 2.27, -0.61], [-0.61, -0.46, 2.27]]}, {"site": "P1", "mean": 0.03, "tensor": [[0.03, -0.36, -0.29], [-0.29, 0.03, -0.36], [-0.36, -0.29, 0.03]]}, {"site": "P2", "mean": -0.22, "tensor": [[-0.04, 0.17, 0.02], [0.28, -0.03, -0.44], [-0.08, -0.44, -0.59]]}, {"site": "P3", "mean": -1.08, "tensor": [[-0.96, 0.11, -0.05], [0.08, -1.01, -0.1], [-0.1, -0.06, -1.25]]}, {"site": "I", "mean": -1.64, "tensor": [[-1.64, -0.19, -0.07], [-0.07, -1.64, -0.19], [-0.19, -0.07, -1.64]]}], "infrared_active_frequencies_cm-1": [58, 59, 65, 75, 78, 90, 102, 106, 111, 115, 123, 131, 133, 157, 230, 236, 239, 283, 289, 317, 318, 336, 421, 428, 447, 448, 451, 462, 465], "permittivity_that_each_adds": [0.21, 0.03, 1.81, 0.05, 0.31, 0.94, 0.0, 0.0, 0.0, 0.14, 0.01, 0.94, 0.77, 0.04, 0.0, 0.01, 0.09, 0.0, 0.0, 0.01, 0.0, 0.0, 0.0, 0.0, 0.0, 0.02, 0.02, 0.01, 0.01], "other_optical_frequencies_cm-1": [46, 65, 65, 73, 81, 96, 110, 112, 131, 174, 229, 236, 285, 320, 340, 423, 428, 446, 448, 461], "highest_polar_longitudinal_frequency_cm-1": 465}, "ground_state": {"method": "r²SCAN+rVV10", "program": "dft", "energy_above_hull_meV_per_atom": 0, "magnetic_order": "none"}, "notes_on_the_results": {"notes": ["Of the 5.45 that the ions add to the mean permittivity, 1.81 comes from the vibration at 65 cm⁻¹ (kinetic energy 59% Sr, 28% I and 13% P), 0.94 from that at 90 cm⁻¹ (50% Sr, 29% I and 20% P) and 0.94 from that at 131 cm⁻¹ (54% P and 43% Sr). The lowest vibration that adds 0.1 or more is at 58 cm⁻¹ (71% I, 18% Sr and 12% P), and adds 0.21. The polar vibrations' mean frequency, weighted by what each adds and taken over inverse squares, is 83 cm⁻¹.", "The lowest optical vibration's kinetic energy is 48% I, 41% Sr and 11% P, and the highest one's 100% P.", "The remaining notes are on the crystal's structure and ground state.", "Learned potentials relaxed some other structures of this formula and put them higher, and DFT didn't calculate them, so one may still be lower."]}, "run_times": {"this_property": ["r²SCAN+rVV10 finite-difference Γ-point phonons with their ground state (40 atoms, 3×3×3 k-mesh): 5.6 min on 16 vCPUs (Intel Xeon).", "r²SCAN DFPT permittivity and Born charges with their ground state (40 atoms, 3×3×3 k-mesh, further k-points of its own for the field's response): 63 s on 16 vCPUs (Intel Xeon).", "Together these used 1.8 vCPU-hours."]}}